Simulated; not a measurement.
{"formula": "GaAl3N4", "space_group": "P-43m", "property": "point defect", "of": {"defect": "Fe on Ga's site"}, "method": {"name": "r²SCAN supercell at one k-point, searched from several starting structures in PBEsol, corrected for its size, and set against HSE06's band edges", "program": "VASP 6.6.1, with our DFT code for the band edges and the permittivity, and pydefect 0.10.1 for the correction", "known_error": "Twenty-nine levels of Ti to Cu, nearly all in tetrahedral semiconductors, were 0.2 eV from measured ones on average, but both in gaps of over 3.5 eV were 0.8 too high; formation energies were 0.5 eV off for Schottky and Frenkel pairs, nearly all in halides, and a like calculation of neutral oxygen vacancies was 0.8 eV off."}, "notes": ["Aligned by the mean electrostatic potential, HSE06's valence-band top lies 0.65 eV below r²SCAN's, and its conduction-band bottom 0.01 eV below r²SCAN's, whose gap is 4.00 eV with the supercell's settings. Unless it is said below, a deep level stays put while those edges move, so its depth changes by that edge's shift.", "Where Fe has a partly filled d or f shell, its levels are less sure, since r²SCAN misplaces such a shell.", "N₂ is taken as no richer than at 1000 K and 1 bar, and all else is at 0 K.", "The remaining notes are on the crystal's structure and ground state.", "The gap in r²SCAN is typically 20 to 30% too narrow, by our tests."], "caution": "Some of these results are doubtful; see the notes after them.", "structure": {"cell": {"a": 4.401}, "sites": [["Ga", "1a", 0, 0, 0], ["Al", "3c", 0, 0.5, 0.5], ["N", "4e", 0.2555, 0.2555, 0.2555]], "relaxed_in": "r²SCAN", "starting_structure": "a calculated one from the Open Quantum Materials Database"}, "values": {"host_band_gap_eV": 4.63, "stable_charges": [2, 1, 0, -1], "transition_levels": [{"charges": "+2/+1", "above_valence_band_eV": 0.38, "below_conduction_band_eV": 4.25}, {"charges": "+1/0", "above_valence_band_eV": 0.93, "below_conduction_band_eV": 3.7}, {"charges": "0/-1", "above_valence_band_eV": 3.73, "below_conduction_band_eV": 0.9}], "formation_energy_with_fermi_level_at_valence_band_top_eV": {"+3": 0.18, "+2": 0.11, "+1": 0.49, "0": 1.42, "-1": 5.15, "-2": 10.38}, "formation_energy_with_fermi_level_in_mid_gap_eV": 1.42, "growth_for_these_energies": {"favours_the_defect": "most", "chemical_potentials_from_elements_at_0_K_eV": {"Fe": -0.08, "Ga": -0.28}, "in_equilibrium_with": ["the phases into which the crystal would decompose, in its place", "N₂ gas at 1000 K and 1 bar", "solid AlN from the Materials Project", "solid Fe₃Ga from the Materials Project"]}, "unpaired_electrons": {"+2": 3, "+1": 4, "0": 5, "-1": 4}, "capture_of_a_carrier": {"charge_before": 1, "captures": "electron", "zero_phonon_line_eV": 3.7, "relaxation_energy_eV": 0.59, "mean_phonon_energy_meV": 84, "huang_rhys_factor": 7.0, "classical_barrier_to_nonradiative_capture_eV": 4.13, "emission_peak_if_radiative_eV": 3.11, "emission_width_at_300_K_eV": 0.54}}, "ground_state": {"method": "r²SCAN", "program": "our DFT code", "energy_above_hull_meV_per_atom": 20, "magnetic_order": "none"}, "notes_on_the_results": {"notes": ["Charges from +3 to −3 were calculated, in a supercell of 72 atoms whose images lie 9.8 Å apart. There, at one mean-value k-point, away from Γ, VASP relaxed 31 defect structures with PBEsol, and then, with r²SCAN, the best at each charge that the defect held. A relaxation stops, often at its first step in the second functional, once it is predicted to gain under 4 meV more in the first or 8 meV in the second, and that gain is counted. One that runs out of steps may have up to 50 meV left. The size correction (after Kumagai and Oba) uses a static permittivity of 8.4.", "At a charge of −1, with four unpaired electrons and 93% of the atoms' spin on one Fe, it has 4 N at 2.02 to 2.04 Å, where Ga had 4 N at 1.95 Å. At a charge of 0, with five unpaired electrons and 85% of the atoms' spin on one Fe, it has 4 N at 1.97 Å, where Ga had 4 N at 1.95 Å. At a charge of +1, with four unpaired electrons and 89% of the atoms' spin on one Fe, it has 4 N at 1.91 Å, where Ga had 4 N at 1.95 Å. At a charge of +2, with three unpaired electrons and 90% of the atoms' spin on one Fe, it has 4 N at 1.84 Å, where Ga had 4 N at 1.95 Å.", "These energies put the crystal 20 meV per atom above its competing phases of other formulas, which is within the functional's error, so it is taken as level with them, which narrows the chemical potentials' range or fixes them.", "At a charge of +1 the defect can capture an electron from the conduction-band bottom, which frees 3.70 eV. The atoms then move, by 0.9 amu^½ Å in mass-weighted distance, and give 0.59 eV to phonons, so the emission peaks at 3.11 eV. Of that relaxation, 0.21 eV is the correction for the cell's size, mostly for the ions' polarisation beyond it. The motion and its forces are only those within the cell. By the forces that set off that motion, the phonons' mean energy is 84 meV, and so the Huang–Rhys factor is 7.0. That makes the band 0.52 eV wide at half its height in the cold, and 0.54 eV at 300 K. The two states' parabolas cross 4.1 eV up, which is the classical barrier to capture without light. Any error in HSE06's gap passes into these energies. Stiff modes rule the phonons' mean energy, so the Huang–Rhys factor is a lower bound. This isn't the light of a transition within Fe's own d or f shells, which wasn't calculated. In our tests in GaN, this method's emission peaks were 0.15 to 0.9 eV too low.", "With the Fermi level at the valence-band top, the formation energy is 16.26 eV at a charge of −3. By these runs that charge is never stable, and in a larger cell the defect may not keep it.", "At a charge of +3, where it isn't stable, the last carriers may be the band's own, which only so small a cell holds near the defect. The size correction reaches 2.0 eV, so the energy at a charge of +3 is less sure. The level (+2/+1) lies inside r²SCAN's own valence band, and would leave the gap if it moved with that edge to HSE06's. Only the nearest neighbours are listed, so longer bonds may be left out. HSE06 often makes so wide a gap too narrow, by a few tenths of an eV or, in the widest, by over 2 eV, so levels may lie further from one edge or both than is given, and one just inside the true gap may be missed. The edges' error also passes into the formation energies of charged states, and of those with a shallow or localised carrier.", "The remaining notes are on the crystal's structure and ground state.", "Another structure of this formula, one from Alexandria in space group Pmn2_1, lies 18 meV per atom below the crystal."]}, "run_times": {"this_property": ["Our DFT code, r²SCAN single point (8 atoms, 5×5×5 k-mesh): 5 s on 4 vCPUs (AMD EPYC).", "Our DFT code, HSE06 single point with band energies (8 atoms, 54 k-points, bands at 1 k-point): 8 s on 16 vCPUs (AMD EPYC).", "Our DFT code, r²SCAN single point with band energies (8 atoms, 256 k-points, bands at 4 k-points): 6 s on 4 vCPUs (AMD EPYC).", "Our DFT code, r²SCAN DFPT Γ-point phonons, permittivity and Born charges with their ground state (8 atoms, 5×5×5 k-mesh, further k-points of its own for the field's response): 20 s on 4 vCPUs (AMD EPYC).", "pydefect, finite-size charge corrections, 35 runs: 2 to 4 s each on 4 vCPUs, summing to 1.7 min.", "Its runs, timed or not, include those on the perfect crystal, and any on an element, but not those behind its hull of competing phases."]}}